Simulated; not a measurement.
{"formula": "Sc3AlO6", "space_group": "R-3", "property": "elastic stiffness", "method": {"name": "r²SCAN, from the stresses under strains of about 1% with the atoms relaxed, at 0 K", "program": "dft", "known_error": "In our tests of r²SCAN on semiconductors and insulators without moments, the bulk modulus was typically 6% from the measured one (167 crystals), and the shear modulus 4%, mostly too high (57)."}, "notes": ["The constants are the independent ones, in Voigt's notation, with x along a and y in the plane of a and b.", "The first three moduli are a polycrystal's, as Hill's means of Reuss's and Voigt's bounds, and they give the sound speeds and the Debye temperature. The hydrostatic bulk modulus is a single crystal's, in the limit of zero pressure. The minimum conductivity is Cahill's estimate of what vibrations alone would carry in the same solid fully disordered, at high temperature, and isn't the crystal's.", "An elastically stable crystal can still have unstable vibrations.", "The remaining notes are on the crystal's structure and ground state.", "The gap in r²SCAN is typically 20 to 30% too narrow, by our tests."], "structure": {"cell": {"a": 8.681, "c": 10.099}, "sites": [["Sc", "18f", 0.0422, 0.268, 0.205], ["Al", "3a", 0, 0, 0], ["Al", "3b", 0, 0, 0.5], ["O", "18f", 0.0269, 0.1845, 0.8843], ["O", "18f", 0.0263, 0.202, 0.4011]], "relaxed_in": "r²SCAN", "starting_structure": "a calculated one from the Alexandria database"}, "values": {"bulk_modulus_GPa": 194, "shear_modulus_GPa": 95.3, "young_modulus_GPa": 246, "poisson_ratio": 0.29, "elastically_stable": true, "elastic_constants_GPa": {"C11": 345, "C12": 115, "C13": 140, "C33": 272, "C44": 92.9, "C14": -9.4, "C15": 18.2}, "density_g_per_cm3": 3.9, "hydrostatic_bulk_modulus_GPa": 193, "bulk_modulus_bounds_GPa": [193, 194], "shear_modulus_bounds_GPa": [92.5, 98.0], "universal_anisotropy_index": 0.3, "bulk_over_shear_modulus": 2.03, "young_moduli_along_x_y_z_GPa": [260, 260, 188], "linear_compressibilities_along_x_y_z_per_TPa": [1.54, 1.54, 2.09], "longitudinal_sound_speed_km_per_s": 9.07, "transverse_sound_speed_km_per_s": 4.94, "mean_sound_speed_km_per_s": 5.51, "debye_temperature_K": 739, "minimum_lattice_thermal_conductivity_W_per_m_K": 2.1}, "ground_state": {"method": "r²SCAN", "program": "dft", "energy_above_hull_meV_per_atom": 0, "magnetic_order": "none"}, "run_times": {"this_property": ["r²SCAN relaxation in a fixed cell for the elastic constants, 4 runs (20 atoms, 108 k-points, 5 steps): 22 to 49 s each on 16 vCPUs (AMD EPYC), summing to 2.3 min."]}}